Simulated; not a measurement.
{"formula": "C7H6O2S5", "space_group": "P2_1", "property": "relaxed structure and formation energy", "method": {"name": "r²SCAN+rVV10", "program": "dft", "known_error": "On molecular and organic crystals with hydrogen in our tests, none with a Hubbard U, it put 14 formation energies 0.1 eV per atom below their measured enthalpies, and made volumes 5% too small, on average. Its competing phases and elements may have used any of our builds. Put on one zero, their energies agreed within 0.13 meV per atom in nine of ten, but about one magnetic run in fifty ended in another state."}, "notes": ["The hull is built from a list of measured and predicted phases of these elements, in the same method. Most of those were relaxed by a learned potential and then loosely by DFT, which in a few left the potential's cell as it was.", "The formation energy leaves out zero-point energy, which matters with so much hydrogen.", "The cohesive energy is relative to free atoms, and not to free molecules.", "An organic compound can lie far above the hull and still keep, since its bonds change only over high barriers.", "The groups are judged by their atoms' distances, and leave out bonds to metals.", "A label such as C1 counts that element's sites, in the structure's order.", "The formation energy is relative to graphite, H₂ molecules, O₂ molecules and orthorhombic S₈.", "Our list of phases has no other structure of this formula, so none was compared.", "In a crystal of molecules, the gap in r²SCAN+rVV10 was typically 35 to 45% narrower than by G₀W₀ in our tests."], "structure": {"cell": {"a": 9.526, "b": 5.466, "c": 9.632, "beta": 91.51}, "sites": [["C", "2a", 0.0026, 0, 0.261], ["C", "2a", 0.1771, 0.6365, 0.2282], ["C", "2a", 0.1914, 0.7014, 0.3639], ["C", "2a", 0.3787, 0.2118, 0.7702], ["C", "2a", 0.4101, 0.0321, 0.8853], ["C", "2a", 0.4245, 0.3346, 0.2556], ["C", "2a", 0.4543, 0.5259, 0.3671], ["H", "2a", 0.2938, 0.1447, 0.7008], ["H", "2a", 0.315, -0.0156, 0.9401], ["H", "2a", 0.3497, 0.3903, 0.8109], ["H", "2a", 0.4057, 0.1564, 0.3023], ["H", "2a", 0.4619, 0.9489, 0.5651], ["H", "2a", 0.4885, 0.1058, 0.9592], ["O", "2a", 0.4611, 0.8052, 0.83], ["O", "2a", 0.4972, 0.7501, 0.3099], ["S", "2a", 0.0561, 0.8073, 0.1298], ["S", "2a", 0.0906, 0.9482, 0.4173], ["S", "2a", 0.1181, 0.7134, 0.7636], ["S", "2a", 0.2638, 0.4024, 0.1438], ["S", "2a", 0.3105, 0.5683, 0.4825]], "relaxed_in": "r²SCAN+rVV10", "before_relaxation": {"source": "a measured one from the Crystallography Open Database", "space_group": "P2_1", "cell": {"a": 9.631, "b": 5.491, "c": 9.895, "beta": 92.04}, "sites": [["C", "2a", 0.0033, 0, 0.2586], ["C", "2a", 0.1772, 0.643, 0.2282], ["C", "2a", 0.1891, 0.7, 0.3575], ["C", "2a", 0.3856, 0.215, 0.7627], ["C", "2a", 0.4163, 0.043, 0.8775], ["C", "2a", 0.419, 0.341, 0.2514], ["C", "2a", 0.4479, 0.524, 0.3652], ["H", "2a", 0.313, 0.15, 0.706], ["H", "2a", 0.334, 0.016, 0.925], ["H", "2a", 0.358, 0.368, 0.798], ["H", "2a", 0.401, 0.193, 0.297], ["H", "2a", 0.479, 0.956, 0.58], ["H", "2a", 0.484, 0.114, 0.937], ["O", "2a", 0.4668, 0.816, 0.8305], ["O", "2a", 0.4925, 0.747, 0.3143], ["S", "2a", 0.0583, 0.812, 0.1297], ["S", "2a", 0.0884, 0.941, 0.4114], ["S", "2a", 0.115, 0.7096, 0.7646], ["S", "2a", 0.2633, 0.4098, 0.1427], ["S", "2a", 0.3055, 0.5621, 0.4746]]}}, "values": {"formation_energy_eV_per_atom": -0.065, "energy_above_hull_meV_per_atom": 288, "cohesive_energy_eV_per_atom": 4.52, "band_gap_eV": 2.2, "gap_is_direct": false, "least_direct_gap_eV": 2.36, "density_g_per_cm3": 1.87, "volume_Å3_per_atom": 12.53, "magnetic_order": "none", "covalent_groups_of_non_metals_per_formula_unit": {"C7H6O2S5": 1}, "dimensions_of_bonding": 0, "is_polar": true, "nearest_neighbours_Å": {"C–H": 1.09, "C–C": 1.36, "C–O": 1.39, "C–S": 1.65}, "neighbours": {"C1": "3 S (1 at 1.65 and 2 at 1.73 Å)", "C2 and C3": "1 C at 1.36 Å and 2 S at 1.74 to 1.75 Å", "C4 and C5": "2 H at 1.09 to 1.10 Å (109 to 110° apart), 1 O at 1.44 Å and 1 C at 1.51 Å (O–C–C 110 to 111°)", "C6 and C7": "1 H at 1.09 to 1.10 Å, 1 O at 1.39 to 1.41 Å, 1 C at 1.52 Å (O–C–C 111 to 112°) and 1 S at 1.80 to 1.88 Å", "H1, H2, H3, H4, H5 and H6": "1 C at 1.09 to 1.10 Å", "O1 and O2": "2 C at 1.39 to 1.44 Å (109 to 113° apart)", "S1, S2, S4 and S5": "2 C at 1.73 to 1.88 Å (97 to 105° apart)", "S3": "1 C at 1.65 Å"}, "lowest_mixture_of_other_formulas": [{"formula": "C", "share_of_atoms": 0.325}, {"formula": "H2O", "space_group": "R-3", "share_of_atoms": 0.3, "formation_energy_eV_per_atom": -1.067, "structure_is_from": "the Materials Project"}, {"formula": "S", "share_of_atoms": 0.25}, {"formula": "CH4", "space_group": "I-43m", "share_of_atoms": 0.125, "formation_energy_eV_per_atom": -0.258, "structure_is_from": "the Materials Project"}], "energy_above_that_mixture_meV_per_atom": 288}, "measured": ["Measured at 293 K: a = 9.631 Å, b = 5.491 Å, c = 9.895 Å and β = 92.04° (Faulmann et al., Acta Crystallographica C, 1995; COD 2010404). The relaxed volume is 4.1% smaller. In the measured cell, the relaxed fractional coordinates put every atom but H within 0.12 Å of its measured place, and every H within 0.30 Å. A measured place of H is often rough, above all where it was found with X-rays, which hardly see H and put it too near the atom that it is bonded to. One C atom's nearest C in the measured crystal lies at 1.32 Å, and in the relaxed one those two lie 1.36 Å apart. Either the calculation or the measurement may be at fault, since published coordinates are often much less sure than the cell.", "Measured: volume 13.07 Å³/atom (293 K, diffraction)."], "notes_on_the_results": {"notes": ["DFT reaches this structure both by itself and after a learned potential has taken the relaxation's first steps. No distortion of lower symmetry was looked for, except any that an order of spins or orbitals brings, so the crystal may be unstable against one.", "The strongest bonds, judged by their lengths, form separate C₇H₆O₂S₅ groups, and the shortest contact between those is H–O at 2.34 Å. Between atoms other than H it is O–S at 3.19 Å.", "No moments survive from a start with parallel spins.", "The band gap is indirect, from a point near k = (0.4, 0, 0.04) to the zone-boundary point k = (0.5, 0.5, 0). The least direct gap lies at a point near k = (0.26, 0.27, −0.12). Here k is in the reciprocal axes of the conventional cell."]}, "run_times": {"relaxation_and_ground_state": ["The learned potential PET-MAD, first guess at the structure, which DFT may not use (40 atoms): 21 s on 4 vCPUs (Intel Xeon).", "r²SCAN+rVV10 single point, 2 runs (40 atoms, spin-polarised): 13 s (16 k-points) and 16 s (24 k-points) on 16 vCPUs (AMD EPYC).", "r²SCAN+rVV10 relaxation, 4 runs (40 atoms): from 17 s (12 k-points, 10 steps) to 27 s (16 k-points, 12 steps) on 16 vCPUs (AMD EPYC), summing to 83 s.", "r²SCAN+rVV10 single point with band energies, 3 runs (40 atoms, 24 k-points): from 18 s (bands at 25 k-points) to 30 s (bands at 72 k-points) on 16 vCPUs (AMD EPYC), summing to 68 s.", "Together these used 49 vCPU-minutes."]}}